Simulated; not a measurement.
{"formula": "SrLaRh2O6", "space_group": "Pmn2_1", "property": "relaxed structure and formation energy", "method": {"name": "r²SCAN", "program": "dft", "known_error": "On oxides and halides in our tests, it missed measured formation enthalpies by 0.07 eV per atom and volumes by 1% on average. Its competing phases and elements may have used any of our builds. Put on one zero, their energies agreed within 0.13 meV per atom in nine of ten, but about one magnetic run in fifty ended in another state."}, "notes": ["A learned potential took the relaxation's first steps, and DFT finished it. No distortion of lower symmetry was looked for, except any that an order of spins or orbitals brings, so the crystal may be unstable against one.", "The hull is built from a list of measured and predicted phases of these elements, in the same method. Most of those were relaxed by a learned potential and then loosely by DFT, which in a few left the potential's cell as it was.", "In our tests the cohesive energies of 22 transition metals missed by 0.4 eV per atom on average, and a compound carries its elements' errors in proportion.", "The states at the Fermi level are averaged over about 0.1 eV.", "A label such as O1 counts that element's sites, in the structure's order.", "The formation energy is relative to fcc Sr (ferromagnetic in r²SCAN, unlike the real metal; the moments lower that metal by about 8 meV per Sr atom), double hcp La, fcc Rh and O₂ molecules.", "Our list of phases has no other structure of this formula, so none was compared.", "Without a U, r²SCAN can turn an insulating oxide or halide with moments into a metal.", "r²SCAN can give a metal moments that are too large, or that the real one lacks, and can choose the wrong order."], "values": {"formation_energy_eV_per_atom": -2.12, "energy_above_hull_meV_per_atom": 2, "cohesive_energy_eV_per_atom": 5.49, "band_gap_eV": 0.0, "states_at_fermi_level_per_eV_per_atom": 0.39, "unenhanced_sommerfeld_coefficient_mJ_per_K2_per_mol_of_atoms": 0.91, "density_g_per_cm3": 7.12, "volume_Å3_per_atom": 12.32, "magnetic_order": "ferromagnetic", "kind_of_order_is_decided_in_this_method": true, "net_moment_μB_per_formula_unit": 1.0, "dimensions_of_bonding": 3, "is_polar": true, "nearest_neighbours_Å": {"Rh–O": 2.02, "La–O": 2.38, "Sr–O": 2.42}, "neighbours": {"Sr": "8 O at 2.42 to 2.74 Å [2 more O at 3.18 to 3.24 Å]", "La": "8 O at 2.38 to 2.76 Å [2 more O at 3.21 to 3.30 Å]", "Rh": "6 O (1 at 2.02, 1 at 2.03 and 4 at 2.04 Å) [RhO₆ octahedron]", "O1 and O2": "2 Rh at 2.02 to 2.03 Å (152 to 153° apart), 1 Sr at 2.42 to 2.53 Å and 1 La at 2.38 to 2.45 Å", "O3": "2 Rh at 2.04 Å (151° apart), 1 La at 2.40 Å and 2 Sr at 2.68 and 2.74 Å", "O4": "2 Rh at 2.04 Å (154° apart), 1 Sr at 2.44 Å and 2 La at 2.64 and 2.76 Å"}, "shortest_distances_of_other_pairs_Å": {"Sr–Rh": 3.23, "La–Rh": 3.23, "Sr–La": 3.86, "Rh–Rh": 3.93}, "lowest_mixture_of_other_formulas": [{"formula": "SrLa3Rh4O12", "space_group": "Pm", "share_of_atoms": 0.667, "formation_energy_eV_per_atom": -2.257, "structure_is_by_analogy": true}, {"formula": "SrRhO3", "space_group": "Cmcm", "share_of_atoms": 0.333, "formation_energy_eV_per_atom": -1.853, "structure_is_by_analogy": true}], "energy_above_that_mixture_meV_per_atom": 2}, "structure": {"cell": {"a": 7.862, "b": 5.659, "c": 5.537}, "sites": [["Sr", "2a", 0, 0.2052, 0], ["La", "2a", 0, 0.7019, 0.4791], ["Rh", "4b", 0.2499, 0.2481, 0.4907], ["O", "2a", 0, 0.2779, 0.5689], ["O", "2a", 0, 0.7691, 0.9036], ["O", "4b", 0.2064, 0.9539, 0.2884], ["O", "4b", 0.2078, 0.4597, 0.1987]], "relaxed_in": "r²SCAN", "before_relaxation": {"source": "a guess, made by putting other elements into another crystal's structure, and relaxing or resizing it with learned potentials", "space_group": "Pmn2_1", "cell": {"a": 7.874, "b": 5.635, "c": 5.55}, "sites": [["Sr", "2a", 0, 0.2005, 0], ["La", "2a", 0, 0.6969, 0.4776], ["Rh", "4b", 0.25, 0.2485, 0.4898], ["O", "2a", 0, 0.2705, 0.5711], ["O", "2a", 0, 0.7599, 0.9002], ["O", "4b", 0.2057, 0.9515, 0.2899], ["O", "4b", 0.2066, 0.4573, 0.1957]]}}, "notes_on_the_results": {"notes": ["Through its 8 O, Sr shares faces with 2 Rh, edges with 4 La and 4 Rh, and corners with 4 Sr, 2 La and 2 Rh. Through its 8 O, La shares faces with 2 Rh, edges with 4 Sr and 4 Rh, and corners with 2 Sr, 4 La and 2 Rh. Through its 6 O, Rh shares faces with 1 Sr and 1 La, edges with 2 Sr and 2 La, and corners with 1 Sr, 1 La and 6 Rh (Rh–O–Rh 151 to 154°).", "The relaxed crystal is itself among the listed phases, one built by analogy with a form of SrPrMn₂O₆."]}, "run_times": {"relaxation_and_ground_state": ["The learned potential PET-MAD, first guess at the structure, which DFT may not use (20 atoms): 9 s on 4 vCPUs (Intel Xeon).", "r²SCAN single point, 5 runs (20 atoms): from 15 s (72 k-points, light settings) to 33 s (90 k-points, spin-polarised, light settings) on 4 vCPUs (AMD EPYC), summing to 2.3 min.", "r²SCAN single point, 17 runs (spin-polarised): from 8 s (20 atoms, 96 k-points, light settings) to 90 s (20 atoms, 480 k-points) on 16 vCPUs, summing to 7.9 min.", "r²SCAN relaxation, 6 runs (spin-polarised): from 45 s (20 atoms, 150 k-points, 6 steps) to 4.3 min (40 atoms, 240 k-points, 4 steps) on 16 vCPUs (AMD EPYC), summing to 11 min.", "r²SCAN single point with band energies, 2 runs (20 atoms, 480 k-points, spin-polarised): 48 s (bands at 22 k-points) and 1.7 min (bands at 176 k-points) on 16 vCPUs (AMD EPYC).", "Together these used 5.7 vCPU-hours."]}}